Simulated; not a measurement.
{"formula": "BaTeS3", "space_group": "Pnma", "property": "point defect", "of": {"defect": "Co on Te's site"}, "method": {"name": "HSE06 supercell at one k-point, with the atoms held where r²SCAN+rVV10 left them after a search in PBEsol, and corrected for its size", "program": "VASP 6.6.1, with our DFT code for the band gap and the permittivities, and pydefect 0.10.1 for the correction", "known_error": "Twelve levels of V to Ni in five semiconductors, none an oxide or halide, lay 0.2 eV too near the valence band on average and up to 0.75."}, "notes": ["Charges from +3 to −3 were calculated, in a supercell of 60 atoms whose images lie 10.2 Å apart. There, at one mean-value k-point, away from Γ, VASP relaxed 45 defect structures with PBEsol, and then, with r²SCAN+rVV10, the best at each charge that the defect held. A relaxation stops, often at its first step in the second functional, once it is predicted to gain under 4 meV more in the first or 8 meV in the second, and that gain is counted. One that runs out of steps may have up to 50 meV left. The size correction (after Kumagai and Oba) uses a static permittivity of 11.0 to 17.4 by axis.", "Where Co has a partly filled d or f shell, its levels are less sure, since its structures and spins come from semilocal functionals, and a hybrid too can misplace such a shell.", "Only the nearest neighbours are listed, so longer bonds may be left out.", "The remaining notes are on the crystal's structure and ground state.", "The gap in r²SCAN+rVV10 is typically 20 to 30% too narrow, by our tests."], "caution": "Some of these results are doubtful; see the notes after them.", "structure": {"cell": {"a": 7.435, "b": 6.912, "c": 10.981}, "sites": [["Ba", "4c", 0.245, 0.25, 0.0869], ["Te", "4c", 0.4767, 0.25, 0.7552], ["S", "4c", 0.1309, 0.25, 0.5556], ["S", "8d", 0.1232, 0.514, 0.8416]], "relaxed_in": "r²SCAN+rVV10", "starting_structure": "a calculated one from the Materials Project"}, "values": {"host_band_gap_eV": 2.68, "stable_charges": [2, 1, -1, -2], "transition_levels": [{"charges": "+2/+1", "above_valence_band_eV": 0.88, "below_conduction_band_eV": 1.8}, {"charges": "+1/-1", "above_valence_band_eV": 1.12, "below_conduction_band_eV": 1.56}, {"charges": "-1/-2", "above_valence_band_eV": 1.44, "below_conduction_band_eV": 1.24}]}, "ground_state": {"method": "r²SCAN+rVV10", "program": "our DFT code", "energy_above_hull_meV_per_atom": 0, "magnetic_order": "none"}, "notes_on_the_results": {"notes": ["VASP then ran HSE06 on seven of the defect's structures and on the perfect cell, with the atoms held. Those are the states that were stable in r²SCAN or might become so, with any other spin that lay lowest in PBEsol but that neither of the two could hold, and the hybrid hasn't tested any other charge. The valence-band top is the perfect cell's highest level, moved by r²SCAN's step from its k-point to the true top, and the gap of 2.7 eV is HSE06's by our DFT code. These values leave out spin–orbit coupling, which narrows the ground state's gap by 0.03 eV.", "As the Fermi level rises through the gap, the defect's charge goes from +2 to +1, then −1, then −2. (+2/+1) lies 0.88 eV above the valence-band top and 1.80 eV below the conduction-band bottom. (+1/−1) lies 1.12 eV above the valence-band top and 1.56 eV below the conduction-band bottom. It takes more than one electron at once (negative U), and there the charge 0 lies 0.30 eV higher. (−1/−2) lies 1.44 eV above the valence-band top and 1.24 eV below the conduction-band bottom.", "Counting from the valence-band top, the study from r²SCAN+rVV10's energies, in the same gap, has (+3/+2) at 0.22 eV; (+2/+1) at 0.68 eV; (+1/0) at 0.79 eV; (0/−1) at 1.18 eV; (−1/−2) at 1.71 eV.", "At a charge of −1, with two unpaired electrons and 89% of the atoms' spin on one Co, it has 4 S at 2.16 to 2.35 Å, where Te had 3 S at 2.38 Å, and lies 0.4 Å off the site, and one S atom has moved 0.9 Å towards the defect's site. At a charge of −2, with three unpaired electrons and 91% of the atoms' spin on one Co, it has 4 S at 2.26 to 2.37 Å, where Te had 3 S at 2.38 Å, and lies 0.5 Å off the site, and one S atom has moved 1.0 Å towards the defect's site. At a charge of +1, with two unpaired electrons and 88% of the atoms' spin on one Co, it has 5 S at 2.23 to 2.37 Å, where Te had 3 S at 2.38 Å, and lies 0.8 Å off the site, and one S atom has moved 1.6 Å off its site, and two S have formed a bond of 2.05 Å. At a charge of +2, with one unpaired electron and 86% of the atoms' spin on one Co, it has 5 S at 2.13 to 2.49 Å, where Te had 3 S at 2.38 Å (of which 1 S is now 3.02 Å away), and lies 1.3 Å off the site, and one S atom has moved 1.5 Å towards the defect's site, and two S have formed a bond of 2.04 Å.", "In r²SCAN another spin lay about as low at a charge of +1 and −1. The hybrid may not have been run with that spin, so such a charge may be more stable than it seems here.", "HSE06 often makes so wide a gap too narrow, by a few tenths of an eV or, in the widest, by over 2 eV, so levels may lie further from one edge or both than is given, and one just inside the true gap may be missed."]}, "run_times": {"this_property": ["Our DFT code, r²SCAN single point, 2 runs (20 atoms): 11 s (24 k-points) and 19 s (72 k-points) on 4 vCPUs (AMD EPYC).", "Our DFT code, r²SCAN single point with band energies, 2 runs (20 atoms, 24 k-points): 7 s (bands at 16 k-points) and 10 s (bands at 44 k-points) on 16 vCPUs (AMD EPYC).", "Our DFT code, r²SCAN single point with band energies (20 atoms, 24 k-points, bands at 14 k-points): 16 s on 4 vCPUs (AMD EPYC).", "Our DFT code, HSE06 single point with band energies (20 atoms, 24 k-points, bands at 3 k-points): 2.4 min on 32 vCPUs (AMD EPYC).", "Our DFT code, r²SCAN single point with band energies (20 atoms, 54 k-points, bands at 4 k-points): 27 s on 4 vCPUs (AMD EPYC).", "Our DFT code, r²SCAN DFPT Γ-point phonons, permittivity and Born charges with their ground state (20 atoms, 36 k-points, 75-point k-mesh for the density and further k-points of its own for the field's response): 2.1 min on 16 vCPUs (AMD EPYC).", "Our DFT code, r²SCAN DFPT Γ-point phonons with their ground state (20 atoms, 96 k-points): 2.2 min on 16 vCPUs (AMD EPYC).", "pydefect, finite-size charge corrections, 59 runs: 1 to 4 s each on 4 vCPUs, summing to 2.5 min.", "Its runs, timed or not, include those on the perfect crystal, and the semilocal search for the defect's structures."]}}